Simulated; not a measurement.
{"formula": "SrMgRh2Ge2", "space_group": "P4mm", "property": "optical response and colour of a metal", "method": {"name": "r²SCAN", "program": "dft", "known_error": "In our tests on 21 metals, its reflectance near 633 nm missed the measured one by 4 percentage points in the median, but by 19 to 28 in copper, TiN and AuAl₂, and in an earlier test by 38 in VN."}, "notes": ["The spectrum is that of independent particles, without local fields or spin–orbit coupling. The free electrons' damping isn't calculated, but taken as 0.1 eV. The transitions between bands are smeared by 0.1 eV, and their lifetimes, which would smooth peaks and dips, are left out.", "A reflectance is a flat surface's at normal incidence, and the colour is that of its mirror reflection in daylight. They and ε are means over polarisations. The film is free-standing and has that mean ε, and the sunlight is AM1.5G. The sphere is far smaller than the wavelength, and a value for a range is a mean over photon energy. The dip is the lowest clear local minimum from 390 to 750 nm, and its place is only rough.", "The lowest plasmon is taken as the first energy at which ε₁ rises through zero with an ε₂ under 2, or under 5 if that zero is sharp. The strongest peak of energy loss can lie far higher. Over 8 eV ε₁ often grazes zero, so the plasmon can be many eV wide, and another zero could have counted. Its energy hasn't been tested against measurement."], "structure": {"cell": {"a": 4.097, "c": 7.362}, "sites": [["Sr", "1a", 0, 0, 0], ["Mg", "1b", 0.5, 0.5, 0.3656], ["Rh", "2c", 0.5, 0, 0.6319], ["Ge", "1a", 0, 0, 0.4391], ["Ge", "1b", 0.5, 0.5, 0.8169]], "relaxed_in": "r²SCAN", "starting_structure": "a calculated one from the Open Quantum Materials Database"}, "values": {"unscreened_plasma_energy_of_free_electrons_eV": 3.6, "least_unscreened_plasma_energy_over_polarisations_eV": 3.39, "polarisation_of_plasmon_and_onset": "along c", "lowest_plasmon_eV": 13.84, "interband_onset_eV": null, "reflectance_percent": {"450 nm": 48, "550 nm": 48, "633 nm": 49, "650 nm": 49}, "permittivity_at_633_nm": {"ε1": 2.4, "ε2": 16}, "dip_in_reflectance": {"wavelength_nm": 410, "reflectance_percent": 40}, "interband_ε2": {"0.5 eV": 14, "0.75 eV": 19, "1 eV": 24, "1.25 eV": 22, "1.5 eV": 19, "2 eV": 15, "3 eV": 9.5, "5 eV": 6.1}, "colour_CIELAB": {"L*": 75, "a*": -1, "b*": 1, "C*": 1}, "sunlight_absorbed_by_an_opaque_piece_percent": 49, "daylight_through_a_10_nm_film_percent": 29, "width_of_hyperbolic_range_eV": 0.0, "absorption_of_a_small_sphere_in_water_um2_per_um3": {"400 to 700 nm": 19, "700 to 1350 nm": 6.5}, "mean_interband_ε2_from_800_to_2500_nm": 20}, "ground_state": {"method": "r²SCAN", "program": "dft", "energy_above_hull_meV_per_atom": 87, "magnetic_order": "none"}, "notes_on_the_results": {"notes": ["The free electrons' plasma energy is 3.60 eV (3.4 across c and 4.0 along c). The plasmon is given for light polarised along c, where the crystal conducts best. That polarisation's ε₁ first rises through zero at 0.86 eV, but with an ε₂ of 15 that is too damped to count as a plasmon. The lowest zero that is sharp, or has little loss, is the plasmon at 13.84 eV.", "Up to 8 eV, the mean ε₂ of the transitions between bands has a local peak of 24 at 1.1 eV. For light polarised along c, the ε₂ of the transitions between bands is already over 1 at 0.3 eV, the lowest energy that is looked at, so no onset is given. A clear window, in which it stays under 1 just above the plasmon, is looked for only where the plasmon lies under 5 eV.", "At 633 nm, by axis, ε is 5.0 + 18i across c and −2.9 + 12i along c. Depending on the polarisation, it reflects 48% across c and 51% along c, a contrast of 3 points.", "The absorption of a small sphere of it in water has no strong, clear peak between 0.5 and 5 eV, but rises to 76 μm² per μm³ by 5 eV. The sphere's plasmon needs ε₁ near −3.5 and a small ε₂.", "From 2.79 eV to 5.12 eV, ε₁ is negative for one polarisation and positive for another, and that is the widest of several such stretches. But to count as hyperbolic it has to be larger in size than ε₂ in both, and no such range is 0.05 eV wide. Within that stretch it comes nearest at 3.76 eV, where ε is −4.1 + 7.4i across c and 3.0 + 7.0i along c."]}, "run_times": {"this_property": ["r²SCAN single point with independent-particle optics (6 atoms, 486 k-points, 93 bands, k·p interpolation between the k-points): 61 s on 4 vCPUs (AMD EPYC)."]}}